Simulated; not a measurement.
{"formula": "SrCaMgF6", "space_group": "P-31c", "property": "Seebeck coefficient against doping and temperature", "of": {"carriers": "holes"}, "method": {"name": "Boltzmann equation at a constant relaxation time, on r²SCAN's bands with spin–orbit coupling", "program": "The DFT code and BoltzTraP2 26.3.1", "known_error": "In our only tests with gaps over 1 eV in r²SCAN, on three oxides and TiCoSb, whose gaps reach 2.2 eV, it fell short of all 14 measured coefficients, typically by a third. Our checks add no k-points between the lines that a note describes, so a value can occasionally be off by several times what they show, above all where many bands cross near an edge, as in a supercell."}, "notes": ["Each mass is that of one parabolic band with as many holes and the same conductivity or Seebeck coefficient.", "The values without an axis are for grains of all orientations side by side.", "While one sign of carrier conducts, the coefficient depends on how the relaxation time changes with energy, and not on its length. The second set of values has scattering in proportion to the density of states, which in doped crystals missed measurements by more, nearly always falling short, and sometimes had the wrong sign.", "Doping only moves the Fermi level in the static crystal's bands, which is crude at 10²¹ per cm³. Phonon drag and polarons are left out, and whether the crystal can be so doped or so heated isn't calculated.", "The remaining notes are on the crystal's structure and ground state.", "The gap of a halide in r²SCAN is typically 25 to 35% too narrow, by our tests."], "caution": "Some of these results are doubtful; see the notes after them.", "values": {"net_doping_per_cm3": [1e+18, 1e+19, 1e+20, 1e+21], "seebeck_coefficient_microvolt_per_K": {"300 K": [874, 676, 477, 279], "600 K": [911, 713, 514, 315], "900 K": [932, 734, 535, 336]}, "seebeck_coefficient_with_scattering_by_density_of_states_microvolt_per_K": {"300 K": [883, 685, 487, 291], "600 K": [921, 723, 524, 325], "900 K": [937, 738, 540, 340]}, "seebeck_coefficient_by_axis_microvolt_per_K": {"a": {"300 K": [873, 675, 476, 276], "600 K": [912, 714, 516, 316], "900 K": [949, 751, 552, 354]}, "c": {"300 K": [874, 676, 478, null], "600 K": [null, null, null, null], "900 K": [null, null, null, null]}}, "conductivity_over_relaxation_time_1e18_per_ohm_m_s": {"300 K": [0.0015, 0.015, 0.15, 1.5], "600 K": [null, null, null, null], "900 K": [null, null, null, null]}, "conductivity_over_relaxation_time_by_axis_1e18_per_ohm_m_s": {"a": {"300 K": [0.00066, 0.0066, 0.066, 0.65], "600 K": [0.0005, 0.005, 0.05, 0.49], "900 K": [0.00042, 0.0042, 0.042, 0.42]}, "c": {"300 K": [0.0032, 0.032, 0.32, null], "600 K": [null, null, null, null], "900 K": [null, null, null, null]}}, "fermi_level_below_the_valence_band_top_eV": {"300 K": [-0.22, -0.16, -0.1, -0.04], "600 K": [-0.47, -0.35, -0.23, -0.11], "900 K": [-0.73, -0.56, -0.38, -0.2]}, "conductivity_mass_in_electron_masses": {"300 K": [19, 19, 19, 19], "600 K": [null, null, null, null], "900 K": [null, null, null, null]}, "seebeck_mass_in_electron_masses": {"300 K": [19, 19, 19, 19], "600 K": [13, 13, 13, 12], "900 K": [9.9, 9.9, 9.9, 9.7]}, "highest_power_factor_over_relaxation_time_1e10_W_per_m_K2_s": {"300 K": 11, "600 K": null, "900 K": null}, "doping_at_that_power_factor_per_cm3": {"300 K": 1e+21, "600 K": null, "900 K": null}, "seebeck_coefficient_at_that_power_factor_microvolt_per_K": {"300 K": 279, "600 K": null, "900 K": null}, "gap_of_these_bands_eV": 7.67}, "structure": {"cell": {"a": 5.596, "c": 10.064}, "sites": [["Sr", "2b", 0, 0, 0], ["Ca", "2c", "1/3", "2/3", 0.25], ["Mg", "2d", "2/3", "1/3", 0.25], ["F", "12i", 0.0335, 0.372, 0.6405]], "relaxed_in": "r²SCAN", "starting_structure": "a calculated one from the Alexandria database"}, "ground_state": {"method": "r²SCAN", "program": "dft", "energy_above_hull_meV_per_atom": 79, "magnetic_order": "none"}, "notes_on_the_results": {"notes": ["The holes are so heavy that they may hop rather than move in bands, which the calculation assumes.", "The bands have a gap of 7.67 eV, against a gap of 7.67 eV without spin–orbit coupling.", "Within 0.3 eV of their top, the valence bands have maxima at Γ (one valley), at L (3 valleys, 0.02 eV lower), at Γ (one valley, 0.04 eV lower), at a point near k = (0.67, −0.33, 0.31) (2 valleys, 0.05 eV lower) and further off at other points. Here k is in the reciprocal axes of the conventional cell. Valleys with a barrier of under 15 meV between them count as one. Where two bands cross, the interpolation can make the crossing look like a valley.", "The sums count the calculated bands' states within 1.2 eV of the band edges, with BoltzTraP2's limit on the Fermi function's argument (fd._FD_XMAX) set to 60. For the second set, our script finds the mean squared velocity at each energy in bins of 0.005 meV, on up to eight randomly shifted k-meshes.", "BoltzTraP2 interpolated the bands from 150 k-points that symmetry leaves distinct, and misses further points near the edges by about 2 meV. The crystal's lattice planes lie up to 10.1 Å apart, so each k-point near a band edge was put on a line of 16 across the zone, at right angles to those planes. As a check, the sums were repeated with lines of half as many, and with a Fourier series that is smoother from one line to the next, each time with other random shifts. That changes the given tables of Seebeck coefficients and conductivities by 5% or less, with a coefficient's size taken as at least 86 μV/K and at most 500. Any that it changes by over 5%, or doesn't give, is null, as is an axis's coefficient wherever its conductivity is. So is any mass or power factor that rests on one, or itself changes by over 10%, or whose best doping isn't settled.", "The highest power factor is sought among the dopings of 10¹⁷ to 10²¹ per cm³ that give the coefficient the carriers' own sign, and leave the Fermi level within 0.5 eV of the gap. At 300 K it is still rising at one of those limits."]}, "run_times": {"this_property": ["r²SCAN+SOC single point with band energies, 2 runs (18 atoms, 48 k-points): 10 s (bands at 28 k-points) and 46 s (bands at 57 k-points) on 16 vCPUs.", "r²SCAN+SOC single point with band energies (18 atoms, 48 k-points, bands at 103 k-points): 2.0 min on 16 vCPUs (Intel Xeon).", "BoltzTraP2, band interpolation and Boltzmann transport, 3 runs (18 atoms, 26 bands): from 25 s (78 irreducible k-points) to 38 s (150 irreducible k-points) on 4 vCPUs (AMD EPYC), summing to 92 s.", "BoltzTraP2, band interpolation and search for valleys (18 atoms, 26 bands, 53 irreducible k-points): 3 s on 4 vCPUs (AMD EPYC).", "Together these used 53 vCPU-minutes."]}}